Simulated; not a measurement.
{"formula": "TiPd2Cu2", "space_group": "C2/m", "property": "optical response and colour of a metal", "method": {"name": "r²SCAN", "program": "dft", "known_error": "In our tests on 21 metals, its reflectance near 633 nm missed the measured one by 4 percentage points in the median, but by 19 to 28 in copper, TiN and AuAl₂, and in an earlier test by 38 in VN."}, "notes": ["The spectrum is that of independent particles, without local fields or spin–orbit coupling. The free electrons' damping isn't calculated, but taken as 0.1 eV. The transitions between bands are smeared by 0.1 eV, and their lifetimes, which would smooth peaks and dips, are left out.", "A reflectance is a flat surface's at normal incidence, and the colour is that of its mirror reflection in daylight. They and ε are means over polarisations. The film is free-standing and has that mean ε, and the sunlight is AM1.5G. The sphere is far smaller than the wavelength, and a value for a range is a mean over photon energy.", "r²SCAN puts the filled d bands of Cu too high, so any transitions from them begin too low, in a true metal by some tenths of an eV.", "The lowest plasmon is taken as the first energy at which ε₁ rises through zero with an ε₂ under 2, or under 5 if that zero is sharp. The strongest peak of energy loss can lie far higher. Over 8 eV ε₁ often grazes zero, so the plasmon can be many eV wide, and another zero could have counted. Its energy hasn't been tested against measurement."], "structure": {"cell": {"a": 8.438, "b": 3.707, "c": 5.947, "beta": 132.79}, "sites": [["Ti", "2a", 0, 0, 0], ["Pd", "4i", 0.4081, 0, 0.203], ["Cu", "4i", 0.1964, 0, 0.591]], "relaxed_in": "r²SCAN", "starting_structure": "a calculated one from the Alexandria database"}, "values": {"unscreened_plasma_energy_of_free_electrons_eV": 4.35, "least_unscreened_plasma_energy_over_polarisations_eV": 3.81, "polarisation_of_plasmon_and_onset": "in the direction in which the crystal conducts best", "lowest_plasmon_eV": 10.15, "interband_onset_eV": null, "reflectance_percent": {"450 nm": 56, "550 nm": 55, "633 nm": 55, "650 nm": 56}, "permittivity_at_633_nm": {"ε1": 3.2, "ε2": 25}, "interband_ε2": {"0.5 eV": 28, "0.75 eV": 23, "1 eV": 24, "1.25 eV": 29, "1.5 eV": 33, "2 eV": 25, "3 eV": 23, "5 eV": 6.1}, "colour_CIELAB": {"L*": 79, "a*": 0, "b*": -1, "C*": 1}, "sunlight_absorbed_by_an_opaque_piece_percent": 42, "daylight_through_a_10_nm_film_percent": 17, "width_of_hyperbolic_range_eV": 0.0, "absorption_of_a_small_sphere_in_water_um2_per_um3": {"400 to 700 nm": 10, "700 to 1350 nm": 4.0}, "mean_interband_ε2_from_800_to_2500_nm": 27}, "ground_state": {"method": "r²SCAN", "program": "dft", "energy_above_hull_meV_per_atom": 50, "magnetic_order": "none"}, "notes_on_the_results": {"notes": ["The free electrons' plasma energy is 4.35 eV (4.8 along b, 4.4 nearly perpendicular to the ab plane and 3.8 at 3° from a). The plasmon is given for light polarised in the direction in which the crystal conducts best. That polarisation's ε₁ first rises through zero at 0.96 eV, but with an ε₂ of 22 that is too damped to count as a plasmon. The lowest zero that is sharp, or has little loss, is the plasmon at 10.15 eV.", "Up to 8 eV, the mean ε₂ of the transitions between bands has a local peak of 33 at 1.4 eV. For light polarised in the direction in which the crystal conducts best, the ε₂ of the transitions between bands is already over 1 at 0.3 eV, the lowest energy that is looked at, so no onset is given. A clear window, in which it stays under 1 just above the plasmon, is looked for only where the plasmon lies under 5 eV.", "At 633 nm, by axis, ε is −0.25 + 27i nearly perpendicular to the ab plane, 2.0 + 27i along b and 8.0 + 21i at 8° from a. Depending on the polarisation, the reflectance runs from 50 to 59%, a contrast of 9 points.", "The absorption of a small sphere of it in water has no strong, clear peak between 0.5 and 5 eV, but rises to 83 μm² per μm³ by 5 eV. The sphere's plasmon needs ε₁ near −3.5 and a small ε₂.", "From 2.22 eV to 3.01 eV, ε₁ is negative for one polarisation and positive for another, and that is the widest of several such stretches. But to count as hyperbolic it has to be larger in size than ε₂ in both, and no such range is 0.05 eV wide. Within that stretch it comes nearest at 2.72 eV, where ε is −6.9 + 20i nearly perpendicular to the ab plane and 8.4 + 25i at 5° from a."]}, "run_times": {"this_property": ["r²SCAN single point with independent-particle optics (5 atoms, 864 k-points, 432-point k-mesh for the optics, 81 bands, k·p interpolation between the k-points): 2.2 min on 4 vCPUs (Intel Xeon)."]}}